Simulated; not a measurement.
{"formula": "RbInUBr6", "space_group": "P-31c", "property": "refractive index and optical absorption", "method": {"name": "r²SCAN+U by independent particles, moved to HSE06's gap, without excitons, local fields, phonons or spin–orbit coupling", "program": "dft", "known_error": "We have no test on magnets, and in our tests on 54 other crystals with direct gaps over 1.2 eV, it missed the refractive index measured below the gap by 3% on average."}, "notes": ["In a magnet one shift for all transitions is crude, and those within an ion's own shell, which colour many such crystals, are missing. With uranium, spin–orbit coupling could lower the edge by anything from almost nothing to about 1.2 eV, and no value from this spectrum is corrected for that. If p, d or f levels of uranium form a band edge, spin–orbit coupling mixes them, which can brighten a weak or forbidden transition, though not one that parity forbids, and can shrink the spread between polarisations. r²SCAN+U misplaces the f levels of uranium, so the transitions from or to them are unreliable.", "Spin–orbit coupling, which is left out, splits a partly filled f shell, and may change the gap and this spectrum markedly.", "The onsets share the error of HSE06's gap. We have no test on such magnets, and in our tests on four magnetic dioxides of actinides HSE06 missed the measured gap by 0.3 eV on average.", "The remaining notes are on the crystal's structure and ground state.", "The ground state's moments on uranium are the spins alone, without the orbital moments that spin–orbit coupling brings. The real moments on uranium, and their order, may be quite different, or they may vanish.", "In our tests on UO₂, CeO₂ and CeF₃, the gap in r²SCAN+U was about 1 to 3 eV too narrow (against the measured gaps in Chen and Kaltsoyannis, J. Phys. Chem. C 126, 11426, 2022; Lukens et al., Chemical Science, 2023; and Itoh et al., Journal of Luminescence, 2009).", "With spin–orbit coupling a gap in r²SCAN+U is usually too narrow, so it needn't be nearer the real one than the gap without.", "r²SCAN+U can choose the wrong magnetic order, or give one to a crystal that really has none."], "caution": "Some of these results are doubtful; see the notes after them.", "values": {"refractive_index_at_long_wavelengths": 1.8, "electronic_permittivity": 3.23, "refractive_index_at_589_nm": 1.87, "refractive_index_at_589_nm_by_polarisation": {"across c": 1.9, "along c": 1.8}, "birefringence_at_long_wavelengths": 0.069, "birefringence_at_589_nm": 0.101, "abbe_number": null, "onset_of_direct_absorption_at_1_per_μm_eV": 2.56, "onset_above_band_gap_eV": 0.04, "onset_of_direct_absorption_at_10_per_μm_eV": 4.06, "direct_absorption_at_589_nm_per_μm": 0, "efficiency_of_an_ideal_solar_cell_0.5_μm_thick_by_direct_absorption_percent": 7.2}, "structure": {"cell": {"a": 8.071, "c": 13.545}, "sites": [["Rb", "2b", 0, 0, 0], ["In", "2c", "1/3", "2/3", 0.25], ["U", "2d", "2/3", "1/3", 0.25], ["Br", "12i", 0.0442, 0.3901, 0.6309]], "relaxed_in": "r²SCAN+U (U = 1 eV on uranium)", "starting_structure": "a calculated one from the Alexandria database"}, "ground_state": {"method": "r²SCAN+U", "program": "dft", "energy_above_hull_meV_per_atom": 65, "magnetic_order": "ferromagnetic", "kind_of_order_is_decided_in_this_method": false}, "notes_on_the_results": {"notes": ["Every transition is moved up by 1.12 eV, which makes the least direct gap 2.55 eV, as in HSE06. The band gap in HSE06 is 2.52 eV, and without phonons nothing is absorbed between the two.", "The transition across r²SCAN+U's least direct gap, at Γ, is weak: its Kane energy 2|p|²/m is 0.04 eV, as a mean over polarisations (0.05 across c and 0.00 along c). That is summed over the 4 transitions within about 0.03 eV of the lowest. The first transition at that point whose mean Kane energy is 1 eV or more lies 2.38 eV higher.", "Some polarisation reaches 1 per μm at 2.56 eV, but from 2.83 to 3.09 eV none does, and only at 3.84 eV do they all. By axis, it is first reached at 2.56 eV across c and 3.84 eV along c. In between, the strongest absorption falls back to 0.00 per μm, at 2.92 eV.", "Up to 10 eV, the mean ε₂, smoothed by 0.1 eV, has 8 peaks, of which the lowest in energy and the most prominent are 0.41 at 2.7 eV, 2.7 at 5.1 eV, 4.8 at 5.7 eV and 4.6 at 7.5 eV.", "The mean index rises by 0.1441 from 656 to 486 nm, for an Abbe number of 6.0, which doesn't count, since the crystal absorbs at or near those wavelengths.", "Sunlight (AM1.5G) offers 5.9 mA/cm² above the band gap of 2.52 eV, of which a film 500 nm thick on a mirror, with no reflection at its front, absorbs 3.5. With only the radiative loss of a perfect absorber with that gap, a film's efficiency would be 7.2%.", "A weaker band lies below the main absorption, and the onset at 1 per μm may be either's.", "The remaining notes are on the crystal's structure and ground state.", "The magnetic order is undecided, since the lowest states are too close to rank with confidence. The spins lie 8.1 Å or more apart and hardly couple, so they would be paramagnetic at all but the lowest temperatures."]}, "run_times": {"this_property": ["HSE06 single point with band energies (18 atoms, 12 k-points, bands at 3 k-points, spin-polarised): 7.6 min on 16 vCPUs (Intel Xeon).", "HSE06 single point with band energies (18 atoms, 12 k-points, bands at 3 k-points, spin-polarised): 3.7 min on 32 vCPUs (Intel Xeon).", "PBEsol+U single point, 2 runs (18 atoms, 2×2×2 k-mesh, spin-polarised): 39 to 41 s each on 4 vCPUs (Intel Xeon).", "PBEsol+U search for the lowest filling of the orbitals (18 atoms, 2×2×2 k-mesh, spin-polarised, light settings): 2.2 min on 4 vCPUs (Intel Xeon).", "r²SCAN+U single point with independent-particle optics, 2 runs (18 atoms, 75 k-points, spin-polarised): 49 s (1 k-point for the optics, 57 empty bands) and 19 min (150 empty bands, k·p interpolation between the k-points) on 16 vCPUs (Intel Xeon).", "Together these used 9.6 vCPU-hours."]}}